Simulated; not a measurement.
{"formula": "Sc6RhBi2", "space_group": "P-62m", "property": "electric field gradients and quadrupole couplings", "method": {"name": "r²SCAN", "program": "dft", "known_error": "In our tests on 74 crystals, none a known magnet or with a U, 83 quadrupole couplings lay typically 10% from the measured ones, but small ones can be far off, and in four salts with nearly degenerate d orbitals Fe's Mössbauer splittings were mostly 1.6 to 3 times too large."}, "notes": ["The gradients are for atoms at rest. Vzz is the tensor's principal value of largest size. A coupling is the size of eQVzz/h, for the isotope's tabulated quadrupole moment Q (Stone, IAEA, INDC(NDS)-0833, 2021, and for Bi arXiv:2503.19488). A site's number counts its element's sites in the structure's order. The gradients are calculated with harder PAW data than usual, which can change the gradients at elements other than Bi by about a tenth.", "Spin–orbit coupling is left out, which can move the gradients at and beside Bi. In our tests it moved some heavy elements' by next to nothing, and Bi's in Bi₂Se₃ by over half.", "The gradients are those of the magnetic state, whose order, uneven filling of the orbitals or slight distortion can give a site a gradient or an asymmetry that the structure's symmetry forbids. Where it makes a site's atoms differ, the largest is given. An NQR line leaves out the hyperfine field of that order, which would split it."], "caution": "Some of these results are doubtful; see the notes after them.", "values": {"sites": {"Sc1": {"Vzz_1e21_V_per_m2": -2.19, "asymmetry": 0.64, "isotope": "45Sc", "quadrupole_coupling_size_MHz": 11.6, "highest_NQR_line_MHz": 2.39}, "Sc2": {"Vzz_1e21_V_per_m2": 1.85, "asymmetry": 0.63, "isotope": "45Sc", "quadrupole_coupling_size_MHz": 9.82, "highest_NQR_line_MHz": 2.02}, "Rh": {"Vzz_1e21_V_per_m2": 10.1, "asymmetry": 0.0}, "Bi": {"Vzz_1e21_V_per_m2": -1.63, "asymmetry": 0.0, "Vzz_axis": "along c", "isotope": "209Bi", "quadrupole_coupling_size_MHz": 16.6, "highest_NQR_line_MHz": 2.77}}}, "structure": {"cell": {"a": 7.816, "c": 3.955}, "sites": [["Sc", "3f", 0.39, 0, 0], ["Sc", "3g", 0.7646, 0, 0.5], ["Rh", "1a", 0, 0, 0], ["Bi", "2d", "1/3", "2/3", 0.5]], "relaxed_in": "r²SCAN", "starting_structure": "a calculated one from the Open Quantum Materials Database"}, "ground_state": {"method": "r²SCAN", "program": "dft", "energy_above_hull_meV_per_atom": 10, "magnetic_order": "ferromagnetic"}, "notes_on_the_results": {"notes": ["By Löwdin's projections, Bi's p orbital along the axis of Vzz holds 1.36 electrons, and the two across it 1.37 each on average. These counts move charge from anions to cations, so they compare only between sites with like neighbours, and to about 0.03 electron. In our tests an imbalance of under 0.2 electron followed the gradient poorly.", "At Sc1, Sc2 and Rh, a coarser mesh of k-points may change the gradient by up to a quarter, or by 0.04 × 10²¹ V/m² where it is small.", "The remaining notes are on the crystal's structure and ground state.", "DFT often gives a metal weak moments that the real one lacks, so this one's may not be real."]}, "run_times": {"this_property": ["r²SCAN single point with electric field gradients, 2 runs (9 atoms, spin-polarised, 800 eV cutoff): 2.0 min (1,024 k-points) and 3.4 min (2,541 k-points) on 16 vCPUs (AMD EPYC).", "r²SCAN single point (9 atoms, 637 k-points, spin-polarised): 46 s on 16 vCPUs (AMD EPYC).", "Together these used 98 vCPU-minutes."]}}